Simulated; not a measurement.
{"material": "P6₃/mmc NiSb(10-10) on P4/nmm HfSiS(001)", "family": "joints between two conductors", "design": {"substrate": "HfSiS", "film": "NiSb", "fit": 1}, "method": "One abrupt interface between two stoichiometric slabs in vacuum, at 0 K, with the film strained to the substrate. Indices are on the axes of each space group's standard setting. Each crystal was relaxed beforehand in r²SCAN+rVV10 in VASP. The learned potential PET-MAD ranked its faces and endings, and with D3 chose the arrangement, and but for magnetic metals and some other magnets set the film's thinning and inner displacements and each slab's far face, which DFT holds as they are. r²SCAN+rVV10 in our DFT code (PAW, 480 eV, dipole correction) relaxed up to 6 Å on each side of the interface, and the same atoms of each slab alone, for up to three pairs of endings. The values are those of the pair with the highest work of separation less the cost of its two cuts, which is the potential's less what the bare slabs gain in DFT.", "check_against_measurements": {"summary": "The works were compared with published values for 30 pairs. The 6 pairs of solid elements, whose values rest on estimated surface energies, were 0.27 J/m² off (root mean square), but the 24 of a metal on a carbide, nitride or boride, mostly measured as liquid drops and then raised by 28% (the median by which the solid metals' calculated surface energies exceed their liquids' measured surface tensions), were 1.3 J/m² too high on average, and their differences hardly beat predicting none (1.15 against 1.26 J/m²). The work functions of 41 faces, nearly all of elements, were 0.31 eV off, and 0.11 eV too low on average. Works between other compounds, and the distance, are unchecked. About a fifth of the library was added after this comparison: most of its magnets, ordered alloys and semimetals, every crystal of over 24 atoms, and those with Pr, Nd or a noble gas.", "properties": {"work of separation": {"bar": "missed, with an error in a change of 1.18 J/m², against a bar of 0.45 and 1.44 for predicting no change", "least_change_taken_as_resolved": "1.45 J/m²"}, "contact potential": {"bar": "missed, with an error in a change of 0.41 eV, against a bar of 0.30 and 0.82 for predicting no change", "least_change_taken_as_resolved": "0.45 eV"}}}, "warnings": ["Nothing tests how far the two crystals would react in time, or whether this interface could be grown. Other faces, endings or oxygen contents can give very different values."], "caution": "Some of these results are doubtful; see the notes after them.", "substrate": {"formula": "HfSiS", "space_group": "P4/nmm", "lattice_lengths_A": [3.515, 3.515, 7.999], "face": "(001)", "cells_in_the_ending": 1, "outer_planes_before_relaxing": "S, Hf at 0.9 Å", "on_the_relaxed_bare_face": "each element's outermost atom lies at a depth of 0.0 Å for S, 1.0 Å for Hf and 3.1 Å for Si", "bare_work_function_eV": 4.76}, "film": {"formula": "NiSb", "space_group": "P6_3/mmc", "lattice_lengths_A": [3.915, 3.915, 5.102], "face": "(10-10)", "cells_in_the_ending": 1, "outer_planes_before_relaxing": "Sb, Ni₂ at 1.1 Å, Sb at 2.3 Å", "on_the_relaxed_bare_face": "each element's outermost atom lies at a depth of 0.0 Å for Sb and 1.1 Å for Ni", "note": "The lattice lengths are the unstrained crystal's, and the bare levels the strained film's.", "bare_work_function_eV": 4.74}, "fit": "5 cells of NiSb(10-10) on 8 of HfSiS(001), with [0001] along [110], in 98.8 Å² and 176 atoms; the film is strained by +1.6% and −2.6% in the plane and +0.6% along its normal", "values": {"work_of_separation_J_per_m2": 0.33, "shortest_distance_across_A": 2.92, "contact_potential_eV": -0.02}, "standard_errors": {}, "definitions": {"work_of_separation_J_per_m2": "The energy to part the interface into two relaxed slabs, with the film still strained.", "shortest_distance_across_A": "The shortest distance between an atom of the substrate and one of the film.", "contact_potential_eV": "The film's work function less the substrate's, on the bare faces that join."}, "search": ["the learned potential PET-MAD, with D3's dispersion, relaxed 32 placings, and has a work of separation of 0.42 J/m² for this one", "HfSiS ends, before relaxing and in one cell of its face, in S, Hf at 0.9 Å", "NiSb ends, before relaxing and in one cell of its face, in Sb, Ni₂ at 1.1 Å, Sb at 2.3 Å"], "other_endings": [], "bonding": "shortest distance across 2.92 Å (Sb–S, the film's atom first); contacts within 1.17 times their covalent radii and 0.7 Å of both atoms' shortest: none", "structure": {"cell_A": [[3.515, 3.515, 0.0], [-14.059, 14.059, 0.0], [0.0, 0.0, 43.2]], "symbols": "S Hf Si Si Hf S S Hf Si Si Hf S S Hf Si Si Hf S S Hf Si Si Hf S S Hf Si Si Hf S S Hf Si Si Hf S S Hf Si Si Hf S S Hf Si Si Hf S S Hf Si Si Hf S S Hf Si Si Hf S S Hf Si Si Hf S S Hf Si Si Hf S S Hf Si Si Hf S S Hf Si Si Hf S S Hf Si Si Hf S S Hf Si Si Hf S Sb Ni Ni Sb Sb Ni Ni Sb Sb Ni Ni Sb Sb Ni Ni Sb Sb Ni Ni Sb Sb Ni Ni Sb Sb Ni Ni Sb Sb Ni Ni Sb Sb Ni Ni Sb Sb Ni Ni Sb Sb Ni Ni Sb Sb Ni Ni Sb Sb Ni Ni Sb Sb Ni Ni Sb Sb Ni Ni Sb Sb Ni Ni Sb Sb Ni Ni Sb Sb Ni Ni Sb Sb Ni Ni Sb Sb Ni Ni Sb", "substrate_atoms": 96, "positions_from_the_learned_potential_A": [[-8.79, 10.55, 7.07], [-10.54, 12.3, 8.05], [-7.03, 14.06, 10.16], [-8.79, 12.3, 10.16], [-8.79, 10.54, 12.28], [-10.54, 12.3, 13.17], [-8.79, 10.54, 15.1], [-10.54, 12.3, 15.99], [-7.03, 14.06, 18.12], [-8.79, 12.3, 18.12], [-8.78, 10.54, 20.22], [-10.54, 12.3, 21.16], [-8.79, 14.06, 7.07], [-10.54, 15.82, 8.05], [-10.55, 14.06, 10.16], [-8.79, 15.82, 10.16], [-8.79, 14.06, 12.28], [-10.54, 15.82, 13.17], [-8.79, 14.06, 15.1], [-10.54, 15.82, 15.99], [-10.55, 14.06, 18.12], [-8.79, 15.82, 18.12], [-8.79, 14.06, 20.22], [-10.54, 15.81, 21.24], [-5.27, 7.03, 7.07], [-7.03, 8.79, 8.05], [-3.52, 10.55, 10.16], [-5.27, 8.79, 10.16], [-5.27, 7.03, 12.28], [-7.03, 8.79, 13.17], [-5.27, 7.03, 15.1], [-7.03, 8.79, 15.99], [-7.03, 7.03, 18.12], [-5.27, 8.78, 18.12], [-5.26, 7.02, 20.27], [-7.03, 8.79, 21.15], [-5.27, 10.55, 7.07], [-7.03, 12.3, 8.05], [-7.03, 10.55, 10.16], [-5.27, 12.3, 10.16], [-5.27, 10.54, 12.28], [-7.03, 12.3, 13.17], [-5.27, 10.54, 15.1], [-7.03, 12.3, 15.99], [-7.03, 10.55, 18.11], [-5.27, 12.3, 18.12], [-5.27, 10.55, 20.22], [-7.03, 12.31, 21.24], [-1.76, 3.52, 7.07], [-3.51, 5.27, 8.05], [-0.0, 7.03, 10.16], [-1.76, 5.27, 10.16], [-1.76, 3.51, 12.28], [-3.51, 5.27, 13.17], [-1.76, 3.51, 15.1], [-3.51, 5.27, 15.99], [-3.51, 3.51, 18.12], [-1.76, 5.27, 18.12], [-1.76, 3.52, 20.27], [-3.51, 5.27, 21.15], [-1.76, 7.03, 7.07], [-3.51, 8.79, 8.05], [-3.52, 7.03, 10.16], [-1.76, 8.79, 10.16], [-1.76, 7.03, 12.28], [-3.51, 8.79, 13.17], [-1.76, 7.03, 15.1], [-3.51, 8.79, 15.99], [-3.52, 7.03, 18.12], [-5.27, 5.27, 18.12], [-1.75, 7.03, 20.23], [-3.51, 8.79, 21.23], [-12.3, 14.06, 7.07], [0.0, 1.76, 8.05], [3.51, 3.52, 10.16], [1.76, 1.76, 10.16], [-12.3, 14.06, 12.28], [0.0, 1.76, 13.17], [-12.3, 14.06, 15.1], [0.0, 1.76, 15.99], [-0.0, 0.0, 18.11], [1.76, 1.76, 18.11], [-12.31, 14.07, 20.22], [-0.0, 1.76, 21.15], [1.76, 3.52, 7.07], [0.0, 5.27, 8.05], [-0.0, 3.52, 10.16], [1.76, 5.27, 10.16], [1.76, 3.51, 12.28], [0.0, 5.27, 13.17], [1.76, 3.51, 15.1], [0.0, 5.27, 15.99], [-0.0, 3.52, 18.12], [-1.76, 1.76, 18.12], [1.76, 3.52, 20.22], [0.01, 5.27, 21.23], [-1.68, 7.03, 36.13], [-3.95, 7.58, 34.98], [-5.74, 5.79, 34.98], [-6.25, 8.09, 34.05], [-3.09, 8.44, 32.76], [-5.38, 8.96, 31.69], [-7.12, 7.22, 31.69], [-4.84, 6.68, 30.57], [-1.68, 7.04, 29.42], [-3.95, 7.56, 28.29], [-5.72, 5.79, 28.29], [-6.24, 8.08, 27.25], [-3.07, 8.42, 25.91], [-2.58, 6.13, 24.92], [-4.3, 4.42, 24.92], [-4.89, 6.71, 23.79], [-4.49, 9.85, 36.13], [-6.76, 10.39, 34.98], [-8.55, 8.6, 34.98], [-9.06, 10.9, 34.05], [-5.9, 11.25, 32.76], [-8.19, 11.78, 31.69], [-9.93, 10.03, 31.69], [-7.66, 9.5, 30.57], [-4.49, 9.85, 29.42], [-6.77, 10.38, 28.32], [-8.54, 8.61, 28.32], [-9.06, 10.9, 27.24], [-5.9, 11.25, 25.99], [-5.38, 8.95, 25.02], [-7.12, 7.22, 25.03], [-7.64, 9.48, 23.96], [-7.3, 12.66, 36.13], [-9.57, 13.2, 34.98], [-11.36, 11.41, 34.98], [-11.87, 13.71, 34.05], [-8.71, 14.06, 32.76], [-11.0, 14.59, 31.69], [-12.75, 12.84, 31.69], [-10.47, 12.31, 30.57], [-7.3, 12.66, 29.42], [-9.58, 13.19, 28.32], [-11.35, 11.43, 28.32], [-11.88, 13.72, 27.24], [-8.71, 14.06, 26.01], [-8.19, 11.77, 25.0], [-9.93, 10.03, 25.0], [-10.47, 12.31, 23.99], [-10.12, 15.47, 36.13], [1.67, 1.95, 34.98], [-0.11, 0.17, 34.98], [-0.63, 2.47, 34.05], [2.54, 2.82, 32.76], [0.25, 3.34, 31.69], [-1.5, 1.59, 31.69], [0.78, 1.06, 30.57], [-10.12, 15.47, 29.42], [1.66, 1.95, 28.32], [-0.11, 0.18, 28.32], [-0.63, 2.47, 27.24], [2.54, 2.82, 25.98], [-11.0, 14.59, 25.01], [-12.74, 12.84, 25.01], [0.77, 1.07, 23.95], [1.13, 4.22, 36.13], [-1.14, 4.76, 34.98], [-2.92, 2.98, 34.98], [-3.44, 5.28, 34.05], [-0.27, 5.63, 32.76], [-2.56, 6.15, 31.69], [-4.31, 4.4, 31.69], [-2.03, 3.87, 30.57], [1.13, 4.22, 29.42], [-1.16, 4.76, 28.29], [-2.93, 3.0, 28.29], [-3.44, 5.28, 27.18], [-0.29, 5.64, 25.91], [0.24, 3.33, 25.01], [-1.5, 1.6, 25.02], [-2.01, 3.83, 23.78]], "relaxed_positions_A": [[-8.79, 10.55, 7.07], [-10.54, 12.3, 8.05], [-7.03, 14.06, 10.16], [-8.79, 12.3, 10.16], [-8.79, 10.54, 12.28], [-10.54, 12.3, 13.17], [-8.79, 10.54, 15.1], [-10.54, 12.3, 15.99], [-7.03, 14.06, 18.14], [-8.78, 12.3, 18.14], [-8.78, 10.54, 20.25], [-10.55, 12.3, 21.19], [-8.79, 14.06, 7.07], [-10.54, 15.82, 8.05], [-10.55, 14.06, 10.16], [-8.79, 15.82, 10.16], [-8.79, 14.06, 12.28], [-10.54, 15.82, 13.17], [-8.79, 14.06, 15.1], [-10.54, 15.82, 15.99], [-10.55, 14.06, 18.14], [-8.79, 15.82, 18.14], [-8.79, 14.06, 20.25], [-10.55, 15.82, 21.28], [-5.27, 7.03, 7.07], [-7.03, 8.79, 8.05], [-3.52, 10.55, 10.16], [-5.27, 8.79, 10.16], [-5.27, 7.03, 12.28], [-7.03, 8.79, 13.17], [-5.27, 7.03, 15.1], [-7.03, 8.79, 15.99], [-7.02, 7.03, 18.14], [-5.27, 8.78, 18.14], [-5.26, 7.02, 20.28], [-7.01, 8.77, 21.2], [-5.27, 10.55, 7.07], [-7.03, 12.3, 8.05], [-7.03, 10.55, 10.16], [-5.27, 12.3, 10.16], [-5.27, 10.54, 12.28], [-7.03, 12.3, 13.17], [-5.27, 10.54, 15.1], [-7.03, 12.3, 15.99], [-7.02, 10.54, 18.14], [-5.27, 12.3, 18.14], [-5.27, 10.54, 20.26], [-7.03, 12.3, 21.29], [-1.76, 3.52, 7.07], [-3.51, 5.27, 8.05], [-0.0, 7.03, 10.16], [-1.76, 5.27, 10.16], [-1.76, 3.51, 12.28], [-3.51, 5.27, 13.17], [-1.76, 3.51, 15.1], [-3.51, 5.27, 15.99], [-3.52, 3.51, 18.14], [-1.76, 5.27, 18.14], [-1.76, 3.52, 20.28], [-3.51, 5.27, 21.21], [-1.76, 7.03, 7.07], [-3.51, 8.79, 8.05], [-3.52, 7.03, 10.16], [-1.76, 8.79, 10.16], [-1.76, 7.03, 12.28], [-3.51, 8.79, 13.17], [-1.76, 7.03, 15.1], [-3.51, 8.79, 15.99], [-3.51, 7.03, 18.14], [-5.27, 5.27, 18.14], [-1.76, 7.03, 20.27], [-3.51, 8.79, 21.26], [-12.3, 14.06, 7.07], [0.0, 1.76, 8.05], [3.51, 3.52, 10.16], [1.76, 1.76, 10.16], [-12.3, 14.06, 12.28], [0.0, 1.76, 13.17], [-12.3, 14.06, 15.1], [0.0, 1.76, 15.99], [-0.01, 0.0, 18.14], [1.76, 1.76, 18.14], [-12.31, 14.07, 20.25], [-0.02, 1.78, 21.2], [1.76, 3.52, 7.07], [0.0, 5.27, 8.05], [-0.0, 3.52, 10.16], [1.76, 5.27, 10.16], [1.76, 3.51, 12.28], [0.0, 5.27, 13.17], [1.76, 3.51, 15.1], [0.0, 5.27, 15.99], [-0.01, 3.52, 18.14], [-1.76, 1.76, 18.14], [1.75, 3.52, 20.26], [-0.0, 5.28, 21.26], [-1.68, 7.03, 36.27], [-3.95, 7.58, 35.13], [-5.73, 5.79, 35.13], [-6.25, 8.09, 34.2], [-3.08, 8.44, 32.91], [-5.37, 8.96, 31.83], [-7.12, 7.21, 31.84], [-4.84, 6.68, 30.72], [-1.68, 7.03, 29.57], [-3.96, 7.56, 28.44], [-5.72, 5.8, 28.44], [-6.24, 8.09, 27.36], [-3.08, 8.43, 26.05], [-2.58, 6.14, 25.09], [-4.3, 4.42, 25.1], [-4.87, 6.7, 23.97], [-4.49, 9.84, 36.27], [-6.76, 10.39, 35.13], [-8.55, 8.6, 35.13], [-9.06, 10.9, 34.2], [-5.9, 11.25, 32.91], [-8.19, 11.78, 31.83], [-9.93, 10.03, 31.84], [-7.65, 9.49, 30.72], [-4.49, 9.85, 29.57], [-6.77, 10.37, 28.46], [-8.53, 8.61, 28.46], [-9.06, 10.9, 27.38], [-5.9, 11.26, 26.11], [-5.39, 8.96, 25.14], [-7.12, 7.23, 25.15], [-7.66, 9.51, 24.07], [-7.3, 12.66, 36.27], [-9.57, 13.2, 35.13], [-11.36, 11.41, 35.13], [-11.87, 13.71, 34.2], [-8.71, 14.06, 32.91], [-11.0, 14.59, 31.83], [-12.74, 12.84, 31.84], [-10.47, 12.31, 30.72], [-7.3, 12.66, 29.57], [-9.58, 13.19, 28.47], [-11.35, 11.43, 28.47], [-11.87, 13.72, 27.38], [-8.7, 14.07, 26.14], [-8.19, 11.77, 25.17], [-9.93, 10.04, 25.17], [-10.46, 12.31, 24.1], [-10.11, 15.47, 36.27], [1.68, 1.95, 35.13], [-0.11, 0.17, 35.13], [-0.62, 2.47, 34.2], [2.54, 2.82, 32.91], [0.25, 3.34, 31.83], [-1.5, 1.59, 31.84], [0.78, 1.06, 30.72], [-10.11, 15.47, 29.57], [1.66, 1.95, 28.46], [-0.1, 0.18, 28.46], [-0.63, 2.47, 27.36], [2.54, 2.82, 26.11], [-11.0, 14.58, 25.18], [-12.73, 12.84, 25.17], [0.8, 1.05, 24.06], [1.13, 4.22, 36.27], [-1.14, 4.76, 35.13], [-2.92, 2.98, 35.13], [-3.44, 5.28, 34.2], [-0.27, 5.63, 32.91], [-2.56, 6.15, 31.83], [-4.31, 4.4, 31.84], [-2.03, 3.87, 30.72], [1.13, 4.22, 29.57], [-1.15, 4.76, 28.43], [-2.92, 2.99, 28.43], [-3.44, 5.28, 27.34], [-0.28, 5.63, 26.05], [0.24, 3.32, 25.13], [-1.48, 1.59, 25.14], [-2.02, 3.84, 23.97]], "largest_force_eV_per_A": 0.058}, "notes_on_the_results": {"warnings": ["HfSiS has few states at its Fermi level, which its faces, strain or doping can therefore move, and it's calculated without spin–orbit coupling."]}, "run_times": ["structure search with the learned potential PET-MAD and D3 (176 atoms): 244 s on 16 vCPUs (AMD EPYC).", "r²SCAN+rVV10 relaxation of a slab in our DFT code, 3 runs (80 to 176 atoms): 149 to 1,386 s each on 16 vCPUs (AMD EPYC, Intel Xeon).", "r²SCAN+rVV10 single point of a slab in our DFT code (176 atoms): 824 s on 60 vCPUs (Intel Xeon).", "r²SCAN+rVV10 single point of a slab in our DFT code, 2 runs (80 to 96 atoms): 309 to 368 s each on 16 vCPUs (AMD EPYC)."]}